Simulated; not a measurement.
{"formula": "PaGeMoO6", "space_group": "P-31c", "property": "refractive index and optical absorption", "method": {"name": "r²SCAN+U by independent particles, moved to HSE06's gap, without excitons, local fields, phonons or spin–orbit coupling", "program": "our DFT code", "known_error": "We have no test on magnets, and in our tests on 54 other crystals with direct gaps over 1.2 eV, it missed the refractive index measured below the gap by 3% on average."}, "notes": ["In a magnet one shift for all transitions is crude, and those within an ion's own shell, which colour many such crystals, are missing. With Pa, spin–orbit coupling could lower the edge by anything from almost nothing to about 1.2 eV, and no value from this spectrum is corrected for that. If p, d or f levels of Pa form a band edge, spin–orbit coupling mixes them, which can brighten a weak or forbidden transition, though not one that parity forbids, and can shrink the spread between polarisations. r²SCAN+U misplaces the f levels of Pa, so the transitions from or to them are unreliable.", "Spin–orbit coupling, which is left out, may change the gap and this spectrum.", "The onsets share the error of HSE06's gap. In our one test on a magnet of a 4d or 5d metal HSE06's gap was about 2 eV wider than the measured one, and in 44 magnetic insulators of 3d metals it missed by 0.7 eV on average.", "The remaining notes are on the crystal's structure and ground state.", "Few compounds of Pa have been made, so a missing competing phase is likelier than usual.", "In r²SCAN+U, our DFT code puts Mo₂O₃, of which our lists have no measured sample, 0.2 eV per Mo below a mixture of Mo and MoO₂, with the metal at its fitted energy. VASP, whose U acts on other orbitals, puts it 0.1 eV above. So the energy of a reaction in which trivalent Mo changes its valence is unsure by a few tenths of an eV per Mo, which can bear on the energy above the hull.", "The gap in r²SCAN+U may be too narrow, but a U on Mo or W can also open a gap in a crystal that is really a metal.", "r²SCAN+U can choose the wrong magnetic order, or give one to a crystal that really has none."], "caution": "Some of these results are doubtful; see the notes after them.", "structure": {"cell": {"a": 5.336, "c": 8.78}, "sites": [["Pa", "2c", "1/3", "2/3", 0.25], ["Ge", "2d", "2/3", "1/3", 0.25], ["Mo", "2b", 0, 0, 0], ["O", "12i", 0.0393, 0.3623, 0.6308]], "relaxed_in": "r²SCAN+U (U = 2.7 eV on Mo)", "starting_structure": "a calculated one from the Alexandria database"}, "values": {"refractive_index_at_long_wavelengths": 2.18, "electronic_permittivity": 4.74, "refractive_index_at_589_nm": 2.25, "refractive_index_at_589_nm_by_polarisation": {"across c": 2.29, "along c": 2.15}, "birefringence_at_long_wavelengths": 0.135, "birefringence_at_589_nm": 0.145, "abbe_number": 22, "onset_of_direct_absorption_at_1_per_μm_eV": 3.44, "onset_above_band_gap_eV": 0.36, "onset_of_direct_absorption_at_10_per_μm_eV": 4.03, "direct_absorption_at_589_nm_per_μm": 0, "efficiency_of_an_ideal_solar_cell_0.5_μm_thick_by_direct_absorption_percent": 2.0}, "ground_state": {"method": "r²SCAN+U", "program": "our DFT code", "energy_above_hull_meV_per_atom": 147, "magnetic_order": "antiferromagnetic"}, "notes_on_the_results": {"notes": ["Every transition is moved up by 0.59 eV, which makes the least direct gap 3.11 eV, as in HSE06. The band gap in HSE06 is 3.08 eV, and without phonons nothing is absorbed between the two.", "The transition across r²SCAN+U's least direct gap is forbidden or nearly so: its Kane energy 2|p|²/m is under 0.01 eV. The first transition at that point whose mean Kane energy is 1 eV or more lies 1.95 eV higher.", "Direct absorption that is under 1 per μm, but can still matter in a thick piece, begins at the least direct gap of 3.11 eV.", "Some polarisation reaches 1 per μm at 3.22 eV, and at 3.48 eV all of them do, a spread of 0.26 eV. By axis, it is first reached at 3.44 eV across c and 3.23 eV along c. In between, the strongest absorption falls back to 0.27 per μm, at 3.39 eV.", "Up to 10 eV, the mean ε₂, smoothed by 0.1 eV, has peaks of 1.1 at 3.7 eV, 2.9 at 5.1 eV and 6.1 at 7.2 eV.", "Sunlight (AM1.5G) offers 1.4 mA/cm² above the band gap of 3.08 eV, of which a film 500 nm thick on a mirror, with no reflection at its front, absorbs 0.8. With only the radiative loss of a perfect absorber with that gap, a film's efficiency would be 2.0%.", "The order of its spins splits polarisations that the given structure makes alike, so the spread of the onsets is unsure, and the birefringence may owe something to that order.", "HSE06 can hold up moments and open a false gap in a compound of a 4d or 5d metal that is really a metal, as many ruthenates and molybdates are."]}, "run_times": {"this_property": ["Our DFT code, HSE06 single point with band energies (36 atoms, 16 k-points, bands at 4 k-points, spin-polarised): 8.7 min on 16 vCPUs (Intel Xeon).", "Our DFT code, r²SCAN+U single point with independent-particle optics, 2 runs (36 atoms, 96 k-points, spin-polarised): 1.9 min (1 k-point for the optics, 122 empty bands) and 1.7 h (166 empty bands, k·p interpolation between the k-points) on 16 vCPUs.", "Together these used 31 vCPU-hours."]}}